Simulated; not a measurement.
{"formula": "Ag2Zn5Ga4", "space_group": "C2/m", "property": "orbital make-up of the electronic states", "method": {"name": "r²SCAN, with Löwdin's projections of the states", "program": "our DFT code", "known_error": "In our tests on 61 crystals, our DFT code and VASP agreed within 0.05 eV on a centre and 1 point on a share nine times in ten, but another choice of orbitals often changes a share by 10 to 60% of itself, and typically moves a centre by 0.1 eV, or by 0.3 for an early metal's d and 0.7 for a metal's p."}, "notes": ["Our DFT code projects the states on free atoms' orbitals, made orthogonal by Löwdin's method, and our own script averages over energy, so counts and shares are approximate.", "A shell's centre is the mean energy of the middle 80% of its filled states, over all its element's atoms, and its marks are the means around their 10% and 90% points. Its count includes its share of the bonds, so a formally empty shell has one too.", "In our tests against measurement (in arXiv:1505.05245 and arXiv:2007.11150), r²SCAN put the d states of Zn and Cd 1.6 to 3.2 eV too high.", "Energies are from the Fermi level, and states are counted down to −12 eV, or −17 for Zn 3d, Ga 4s and Ga 4p. A shell may have gaps between its marks, so its centre is a mean and needn't be a level. Weight in a distant band can pull a mark far out, and the centre too.", "Densities of states are of both spins, and are converged to about 5%, except beside narrow peaks and in dips. Those at the Fermi level are averaged over about 0.1 eV, so beside a steep edge they take in its tail.", "The rest of the states lies in shells that aren't named, such as most elements' outer s, or in no orbital, as between the atoms. Most metals' empty p shells aren't projected on, so their neighbours' counts and shares take in part of that weight."], "values": {"filled_shells": {"Ag 4d": {"electrons_per_atom": 9.8, "centre_eV": -5.29, "lower_mark_eV": -6.4, "upper_mark_eV": -4.1}, "Zn 3d": {"electrons_per_atom": 10.0, "centre_eV": -7.81, "lower_mark_eV": -8.4, "upper_mark_eV": -7.3}, "Ga 4s": {"electrons_per_atom": 1.4, "centre_eV": -6.13, "lower_mark_eV": -9.7, "upper_mark_eV": -1.4}, "Ga 4p": {"electrons_per_atom": 2.5, "centre_eV": -3.78, "lower_mark_eV": -8.3, "upper_mark_eV": -0.7}}, "states_at_the_fermi_level_per_eV_per_atom": 0.3, "mean_states_per_eV_per_atom_in_ranges_from_the_fermi_level": {"−1.5 to 0 eV": 0.31, "−0.3 to 0 eV": 0.3, "0 to 0.3 eV": 0.29, "0 to 1.5 eV": 0.3}, "shares_at_the_fermi_level_percent": {"Ga 4p": 44, "Ga 4s": 13, "Ag 4d": 3, "Zn 3d": 1, "the rest": 39}, "states_at_the_fermi_level_per_eV_per_atom_of_its_element": {"Ag 4d": 0.053, "Zn 3d": 0.008, "Ga 4s": 0.11, "Ga 4p": 0.36}}, "structure": {"cell": {"a": 16.93, "b": 2.794, "c": 8.836, "beta": 117.02}, "sites": [["Ag", "4i", 0.4066, 0, 0.457], ["Zn", "2a", 0, 0, 0], ["Zn", "4i", 0.2943, 0, 0.1358], ["Zn", "4i", 0.3417, 0, 0.8808], ["Ga", "4i", 0.1728, 0, 0.3863], ["Ga", "4i", 0.4667, 0, 0.2212]], "relaxed_in": "r²SCAN", "starting_structure": "a calculated one from the Alexandria database"}, "ground_state": {"method": "r²SCAN", "program": "our DFT code", "energy_above_hull_meV_per_atom": 117, "magnetic_order": "none"}, "notes_on_the_results": {"notes": ["Within 1.5 eV of the Fermi level the density of states, per eV and atom and averaged over about 0.1 eV, is highest (0.37) at the upper end of that range. Within 1.5 eV of the Fermi level it is lowest (0.27) at +0.30 eV."]}, "run_times": {"this_property": ["Our DFT code, r²SCAN single point with density of states (11 atoms, 845 k-points, 5,184-point k-mesh for the density of states): 2.0 min on 16 vCPUs (Intel Xeon)."]}}